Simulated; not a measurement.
{"film": "amorphous In–Al–Zn oxide (In:Al:Zn = 1:1:1)", "atoms_in_a_cell": {"In": 22, "Al": 22, "Zn": 22, "O": 88}, "method": "Plane-wave PAW calculations in our DFT code, on periodic amorphous cells of 52 to 72 metal atoms, which a learned potential quenched and r²SCAN relaxed. The other methods are single points there, and the nuclei are at rest. DD-PBE0 has 1/ε∞ of exact exchange, and HISS is a double range-separated hybrid. DD-RSH-CAM has Thomas and Fermi's range here, counting any filled outer d shells, which isn't fitted to ε(q) as the published method's is. In the gaps that share is 0.304 and that range 1.25 Å⁻¹, while for ε∞ DD-PBE0's share is 1.11 over r²SCAN's ε∞ of the cell. The structures are from the one k-point (¼, ¼, ¼), and the levels and masses from a 2×2×2 mesh that includes Γ. Permittivities are by perturbation theory, with the field on a shifted 2×2×2 mesh in r²SCAN, and at that one k-point in DD-PBE0, which lowered a hybrid's ε∞ by 1% in a cell of InGaZnO₄. The middle of the smooth cutoff is at 540 eV, or 510 in the hybrids and 570 in TASK, and the ageing's trials were at 330.", "film's_making": "The film is modelled by 6 cubic and periodic cells of 154 atoms, with no surface and no hydrogen of their own. They're fully oxidised (In at +3, Al at +3, Zn at +2), so no cation dopes them, and they have no carriers. A learned potential cooled each from a melt, at 30 K/ps from 1,900 to 700 K, at no pressure. Its cations began mixed at random, and cells so small can't show whether they would separate. r²SCAN relaxed the cells to zero pressure, though a cube keeps a shear stress, mostly of 1 to 2 GPa, and aged them: it put a vacancy (neutral, and +2) or a proton at each O, or a hydride beside each metal atom, relaxed, undid that and relaxed again, and kept forms that were over 0.04 eV lower with no O–O or metal–metal bond. A wider search can still find lower ones. A sputtered or ALD film isn't made so, and its structure may differ.", "definitions": "The gap is from the highest filled level to the lowest empty one. The former is a localised tail state, so it isn't a Tauc gap. An edge's zero is the electrostatic potential within 0.5 Å of the O nuclei, less the free atom's, as a mean. It depends on the PAW datasets, so only changes between films in one method mean anything. Those aren't band offsets, since the zero moves with O's neighbours, as a core level does. The mass is the mean of three at the conduction band's minimum, with no carriers. The ions' part is harmonic and at fixed strain, and one soft mode can raise it greatly, so a film's is its cells' median. A metal atom is bonded to each O within 2.65 Å for In, 2.35 Å for Al and 2.5 Å for Zn. The number of atoms that a state is spread over is the inverse of the sum of their shares' squares. Bragg strength is the mean of the three largest |⟨exp(ik·r)⟩|², and crystal-like atoms are counted by Steinhardt's q₆, each for the more ordered of the cations and the anions. A cell that passed 0.35 or 25% was dropped.", "known_errors": "The following tests are of the same methods in amorphous In–Ga–Zn oxides, and not in this film. In one cell of InGaZnO₄, Γ alone gave gaps within 0.05 eV (1.1%) of this mesh's in r²SCAN, TASK, HSE06, PBE0, DD-RSH-CAM and G₀W₀, and finer meshes raised r²SCAN's ε∞ by 0.4%. G₀W₀'s gap there, at Γ, was 21% wider from HSE06 than from r²SCAN. Before any ageing, eight cells of InGaZnO₄ that were three times as large had mean gaps at Γ 11 ± 4% narrower in r²SCAN and 7 ± 2% in HSE06 than eight of 168 atoms (with standard errors). So the gap isn't converged in size, probably since a larger cell holds a deeper tail state. In r²SCAN those cells were 1.3 ± 0.8% denser, and their mean bonds 0.1 to 0.2% longer. For ten cells drawn at random across the films, r²SCAN in VASP (at 600 eV, with its own PAW datasets) gave gaps at Γ 1.2 to 2.7% narrower than our DFT code's, and pressures of 0.8 to 1.1 GPa, which our DFT code's stiffnesses turn into 0.8 to 1.2% more volume. With harder datasets, at 750 eV and Γ alone, one of them had −0.6 GPa.", "lab_check": "Measured amorphous oxides with Sn, Si or Mg were compared with the nearest of our films, or with a mean of two. Films with W, Al, Hf or any other added cation weren't checked, nor were any masses, edges or permittivities. Four densities, of In–Si and In–Sn oxides, were 7.2% off in r²SCAN (root mean square), and their changes by 60% of the measured ones, which misses our bars of 5 and 50%. In–Si's three were 5 to 9% too high and In–Sn's 4% too low, but they were measured in different ways. With no bar set, ours were 16 and 21% denser than an ALD Sn–Zn oxide and SnO₂ from solution. The peaks of nine In–O, Sn–O and Zn–O bond lengths were 0.8% off (root mean square), within our bar of 2%. Against six measured gaps of oxides with Sn or Mg, HSE06's were 17 to 45% too narrow (31% on average), which misses our bar of 15%, r²SCAN's 63% and TASK's 36%, while DD-RSH-CAM's were on average 18% too wide. HISS's and DD-PBE0's were 12 and 15% off, either way (root mean squares). No method gave the changes from film to film better than guessing none, though the papers' ways of reading a gap differ by about as much as their films do. A measured gap is an extrapolated onset, which leaves out the tail states that set these.", "cell": 1, "structure_in_r²SCAN": {"cube's_side_Å": 12.3526, "positions_Å": ["In 0.299 9.402 3.127", "In 7.098 7.013 1.012", "In 3.906 5.979 11.816", "In 6.249 3.984 7.393", "In 3.190 1.900 4.410", "In 10.714 7.247 12.027", "In 3.886 9.084 1.293", "In 7.832 6.707 6.898", "In 9.465 9.771 1.435", "In 11.297 5.629 2.795", "In 0.212 3.682 5.571", "In 2.231 11.871 2.059", "In 6.444 2.170 10.628", "In 4.822 6.941 8.377", "In 3.707 5.418 2.568", "In 3.147 10.319 4.734", "In 8.179 5.285 3.540", "In 11.738 10.009 9.399", "In 1.309 7.056 1.137", "In 7.114 11.518 9.701", "In 12.250 9.607 6.246", "In 10.277 7.304 8.998", "Al 8.873 9.523 7.241", "Al 11.528 0.319 7.439", "Al 6.296 10.246 0.062", "Al 7.584 1.785 3.204", "Al 10.035 4.251 7.421", "Al 8.313 0.369 0.447", "Al 0.474 9.859 0.148", "Al 7.765 11.962 6.837", "Al 9.979 2.109 5.453", "Al 9.529 4.200 10.602", "Al 0.122 0.185 4.336", "Al 2.102 2.045 7.762", "Al 3.754 0.041 9.621", "Al 7.229 8.394 10.075", "Al 10.233 7.866 4.992", "Al 4.108 9.200 10.467", "Al 11.834 2.659 12.164", "Al 11.275 0.042 1.496", "Al 5.661 11.938 4.474", "Al 1.738 4.211 11.700", "Al 3.895 4.067 9.406", "Al 2.744 9.715 8.144", "Zn 6.867 9.173 3.335", "Zn 9.706 11.063 4.321", "Zn 3.462 1.952 12.122", "Zn 5.696 9.627 6.595", "Zn 5.618 3.928 4.535", "Zn 3.186 4.665 6.131", "Zn 11.981 2.550 9.347", "Zn 11.204 2.644 3.030", "Zn 10.135 0.414 10.443", "Zn 1.482 7.514 10.184", "Zn 1.253 7.032 4.764", "Zn 8.867 2.035 8.342", "Zn 4.843 1.032 6.784", "Zn 5.449 0.647 1.389", "Zn 9.107 3.515 1.135", "Zn 0.004 6.224 7.107", "Zn 0.971 0.122 11.239", "Zn 6.283 3.876 1.186", "Zn 6.840 5.438 10.307", "Zn 1.542 2.984 2.302", "Zn 5.717 6.798 4.827", "Zn 0.842 4.899 9.185", "O 3.871 10.620 2.770", "O 4.944 2.843 5.962", "O 11.744 7.455 5.829", "O 9.874 5.911 10.568", "O 3.572 0.852 1.312", "O 3.130 7.395 2.325", "O 6.760 5.811 8.385", "O 9.734 5.982 7.484", "O 3.741 9.942 6.715", "O 4.326 5.454 4.583", "O 0.473 1.403 8.036", "O 6.847 11.783 0.654", "O 11.302 1.780 1.349", "O 5.343 3.007 9.061", "O 6.386 0.190 5.985", "O 11.986 4.314 7.619", "O 2.675 0.755 10.766", "O 3.516 10.646 9.448", "O 7.781 3.817 10.683", "O 1.439 1.228 3.392", "O 0.609 10.604 10.916", "O 7.880 5.073 1.354", "O 3.393 3.624 11.184", "O 9.848 4.035 2.867", "O 1.018 9.912 7.983", "O 8.299 0.682 11.019", "O 5.794 7.683 6.559", "O 8.277 3.520 7.303", "O 11.616 1.768 4.749", "O 3.402 0.838 8.023", "O 7.797 0.537 8.329", "O 6.193 8.991 1.317", "O 9.810 11.768 0.638", "O 4.660 10.258 11.853", "O 0.273 4.079 3.441", "O 0.069 6.863 8.922", "O 2.094 2.686 6.058", "O 9.080 11.049 6.161", "O 6.230 0.641 3.211", "O 10.939 9.426 4.434", "O 9.802 6.624 3.861", "O 3.353 3.389 3.004", "O 11.493 9.482 1.313", "O 11.737 1.272 10.998", "O 2.348 5.241 0.815", "O 5.238 5.584 1.068", "O 0.370 7.246 3.047", "O 10.377 3.811 5.710", "O 1.174 2.876 0.454", "O 2.336 3.494 8.700", "O 10.121 3.335 9.135", "O 5.701 2.319 0.210", "O 7.223 10.434 7.714", "O 7.101 7.094 11.240", "O 10.165 1.332 7.003", "O 4.210 5.046 7.676", "O 10.228 3.420 11.983", "O 0.228 3.776 10.755", "O 0.467 11.825 0.815", "O 8.776 8.300 5.916", "O 5.796 10.179 4.666", "O 11.797 5.915 0.823", "O 3.523 8.020 11.750", "O 1.581 8.904 5.000", "O 4.833 5.533 10.082", "O 10.510 8.734 10.536", "O 0.546 8.099 11.841", "O 9.067 7.875 0.854", "O 10.877 11.869 8.906", "O 5.459 0.317 10.073", "O 2.028 5.688 10.612", "O 8.304 8.274 8.640", "O 10.613 9.273 7.710", "O 8.265 1.724 1.550", "O 7.069 5.289 5.407", "O 1.454 5.488 5.822", "O 8.421 10.294 3.076", "O 7.404 9.935 11.013", "O 12.138 11.791 6.013", "O 3.981 0.070 4.954", "O 11.153 11.972 3.208", "O 6.847 7.160 3.267", "O 1.264 11.157 3.856", "O 5.555 8.609 9.538", "O 1.762 9.621 1.372", "O 8.736 1.496 4.449", "O 3.045 8.188 9.063", "O 6.815 3.415 3.178"]}, "network_in_r²SCAN": {"percent_of_atoms_by_their_number_of_bonds": {"In": {"4": 5, "5": 36, "6": 59}, "Al": {"4": 64, "5": 36}, "Zn": {"3": 5, "4": 86, "5": 9}, "O": {"2": 1, "3": 52, "4": 43, "5": 3}}, "bonds'_quartiles_Å": {"In–O": [2.114, 2.16, 2.237], "Al–O": [1.767, 1.8, 1.831], "Zn–O": [1.932, 1.981, 2.037]}, "percent_of_linked_polyhedra_that_share": {"a corner": 79, "an edge": 21, "a face": 0}, "radius_of_a_cell's_widest_void_to_the_nuclei_Å": 2.5, "Bragg_strength": 0.13, "percent_of_crystal-like_atoms": 0, "mean_Bader_charges_e": {"In": 1.94, "Al": 2.58, "Zn": 1.31, "O": -1.46}}, "edge_states_in_HSE06": {"highest_filled": {"atoms_that_it_is_spread_over": 16, "percent_on": {"In": 2, "Al": 1, "Zn": 14, "O": 83}}, "lowest_empty": {"atoms_that_it_is_spread_over": 116, "percent_on": {"In": 26, "Al": 7, "Zn": 16, "O": 52}}}, "warnings_on_these_values": ["DD-PBE0's ε∞: coarse_field_mesh"], "values": {"gap, in eV": {"r²SCAN": 1.77, "TASK": 2.72, "HSE06": 2.88, "HISS": 3.78, "DD-PBE0": 4.11, "DD-RSH-CAM": 4.88}, "valence edge against a reference at the O atoms, in eV": {"r²SCAN": -10.33, "TASK": -10.83, "HSE06": -11.16, "HISS": -12.18, "DD-PBE0": -11.97, "DD-RSH-CAM": -12.79}, "conduction edge against a reference at the O atoms, in eV": {"r²SCAN": -8.56, "TASK": -8.11, "HSE06": -8.28, "HISS": -8.4, "DD-PBE0": -7.86, "DD-RSH-CAM": -7.9}, "electron's effective mass, in m₀": {"r²SCAN": 0.303, "TASK": 0.367, "HSE06": 0.319}, "optical permittivity ε∞": {"r²SCAN": 3.71, "DD-PBE0": 3.35}, "ions' part of the static permittivity": {"r²SCAN": 7.9}, "density, in g/cm³": {"r²SCAN": 5.26}, "mean In–O bond, in Å": {"r²SCAN": 2.184}, "mean Al–O bond, in Å": {"r²SCAN": 1.812}, "mean Zn–O bond, in Å": {"r²SCAN": 1.998}, "mean number of bonds of In": {"r²SCAN": 5.55}, "mean number of bonds of Al": {"r²SCAN": 4.36}, "mean number of bonds of Zn": {"r²SCAN": 4.05}, "mean number of bonds of O": {"r²SCAN": 3.49}}, "run_times": ["single points in r²SCAN, TASK, HSE06, HISS, DD-PBE0, DD-RSH-CAM, with the search for lower states, in our DFT code (154 atoms): 137 s on one H100.", "effective masses by perturbation theory, in r²SCAN, TASK and HSE06, in our DFT code (154 atoms): 21 s on one H100.", "permittivities by perturbation theory, in r²SCAN and then DD-PBE0, in our DFT code (154 atoms): 64 s on one H100."]}